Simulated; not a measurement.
{"formula": "Al2GeO4", "space_group": "Ama2", "property": "Seebeck coefficient against doping and temperature", "of": {"carriers": "holes"}, "method": {"name": "Boltzmann equation at a constant relaxation time, on r²SCAN's bands with spin–orbit coupling", "program": "The DFT code and BoltzTraP2 26.3.1", "known_error": "In our only tests with gaps over 1 eV in r²SCAN, on three oxides and TiCoSb, whose gaps reach 2.2 eV, it fell short of all 14 measured coefficients, typically by a third. Our checks add no k-points between the lines that a note describes, so a value can occasionally be off by several times what they show, above all where many bands cross near an edge, as in a supercell."}, "notes": ["Each mass is that of one parabolic band with as many holes and the same conductivity or Seebeck coefficient.", "The values without an axis are for grains of all orientations side by side.", "While one sign of carrier conducts, the coefficient depends on how the relaxation time changes with energy, and not on its length. The second set of values has scattering in proportion to the density of states, which in doped crystals missed measurements by more, nearly always falling short, and sometimes had the wrong sign.", "Doping only moves the Fermi level in the static crystal's bands, which is crude at 10²¹ per cm³. Phonon drag and polarons are left out, and whether the crystal can be so doped or so heated isn't calculated.", "The remaining notes are on the crystal's structure and ground state.", "The gap in r²SCAN is typically 20 to 30% too narrow, by our tests."], "caution": "Some of these results are doubtful; see the notes after them.", "values": {"net_doping_per_cm3": [1e+18, 1e+19, 1e+20, 1e+21], "seebeck_coefficient_microvolt_per_K": {"300 K": [695, 497, 301, 120], "600 K": [772, 574, 376, 183], "900 K": [814, 615, 417, 222]}, "seebeck_coefficient_with_scattering_by_density_of_states_microvolt_per_K": {"300 K": [641, 443, 248, 82], "600 K": [732, 534, 336, 149], "900 K": [793, 594, 397, 207]}, "seebeck_coefficient_by_axis_microvolt_per_K": {"a": {"300 K": [677, 478, 281, 88], "600 K": [770, 572, 375, 192], "900 K": [846, 647, 450, 263]}, "b": {"300 K": [684, 486, 290, 118], "600 K": [782, 583, 386, 199], "900 K": [828, 630, 432, 237]}, "c": {"300 K": [706, 508, 312, 128], "600 K": [768, 570, 372, 174], "900 K": [797, 599, 400, 201]}}, "conductivity_over_relaxation_time_1e18_per_ohm_m_s": {"300 K": [0.0082, 0.082, 0.8, 6.6], "600 K": [0.0055, 0.055, 0.55, 4.8], "900 K": [0.0042, 0.042, 0.41, 3.8]}, "conductivity_over_relaxation_time_by_axis_1e18_per_ohm_m_s": {"a": {"300 K": [0.0043, 0.043, 0.42, 3.0], "600 K": [0.0025, 0.025, 0.25, 2.1], "900 K": [0.0021, 0.021, 0.2, 1.9]}, "b": {"300 K": [0.0065, 0.065, 0.63, 4.8], "600 K": [0.0043, 0.043, 0.43, 3.8], "900 K": [0.0035, 0.035, 0.35, 3.3]}, "c": {"300 K": [0.014, 0.14, 1.4, 12], "600 K": [0.0097, 0.097, 0.96, 8.6], "900 K": [0.007, 0.07, 0.69, 6.3]}}, "fermi_level_below_the_valence_band_top_eV": {"300 K": [-0.15, -0.09, -0.03, 0.05], "600 K": [-0.36, -0.24, -0.12, 0.01], "900 K": [-0.59, -0.41, -0.23, -0.04]}, "conductivity_mass_in_electron_masses": {"300 K": [3.4, 3.5, 3.5, 4.3], "600 K": [5.1, 5.1, 5.2, 5.8], "900 K": [6.7, 6.8, 6.8, 7.4]}, "seebeck_mass_in_electron_masses": {"300 K": [4.8, 4.8, 4.8, 4.5], "600 K": [4.3, 4.3, 4.3, 4.1], "900 K": [4.0, 4.0, 4.0, 3.8]}, "highest_power_factor_over_relaxation_time_1e10_W_per_m_K2_s": {"300 K": 11, "600 K": 16, "900 K": 19}, "doping_at_that_power_factor_per_cm3": {"300 K": 5e+20, "600 K": 1e+21, "900 K": 1e+21}, "seebeck_coefficient_at_that_power_factor_microvolt_per_K": {"300 K": 171, "600 K": 183, "900 K": 222}, "gap_of_these_bands_eV": 4.59}, "structure": {"cell": {"a": 8.102, "b": 9.571, "c": 4.963}, "sites": [["Al", "8c", 0.0522, 0.1677, 0], ["Ge", "4b", 0.25, 0.0825, 0.4914], ["O", "4a", 0, 0, 0.0708], ["O", "4b", 0.25, 0.1882, 0.1622], ["O", "8c", 0.0763, 0.2042, 0.6511]], "relaxed_in": "r²SCAN", "starting_structure": "a guess, made by putting other elements into another crystal's structure, and relaxing or resizing it with learned potentials"}, "ground_state": {"method": "r²SCAN", "program": "dft", "energy_above_hull_meV_per_atom": 139, "magnetic_order": "none"}, "notes_on_the_results": {"notes": ["The bands have a gap of 4.59 eV, against a gap of 4.59 eV without spin–orbit coupling.", "Within 0.3 eV of their top, the valence bands have maxima at the zone-boundary point k = (0, 0.5, 0.5) (2 valleys), at a point near k = (0.5, 1, 0.29) (2 valleys, in one spin–orbit branch, 0.17 eV lower) and at Γ (one valley, in one spin–orbit branch, 0.18 eV lower). Here k is in the reciprocal axes of the conventional cell. Valleys with a barrier of under 15 meV between them count as one. Where the coupling parts the spins, a valley that is named for a point may lie beside it. Where two bands cross, the interpolation can make the crossing look like a valley.", "The sums count the calculated bands' states within 1.2 eV of the band edges, with BoltzTraP2's limit on the Fermi function's argument (fd._FD_XMAX) set to 60. For the second set, our script finds the mean squared velocity at each energy in bins of 0.005 meV, on up to eight randomly shifted k-meshes.", "BoltzTraP2 interpolated the bands from 486 k-points that symmetry leaves distinct, and misses further points near the edges by about 1 meV. The crystal's lattice planes lie up to 8.1 Å apart, so each k-point near a band edge was put on a line of 16 across the zone, at right angles to those planes. As a check, the sums were repeated with lines of half as many, and with a Fourier series that is smoother from one line to the next, each time with other random shifts. That changes the given tables of Seebeck coefficients and conductivities by 1% or less, with a coefficient's size taken as at least 86 μV/K and at most 500.", "The highest power factor is sought among the dopings of 10¹⁷ to 10²¹ per cm³ that give the coefficient the carriers' own sign, and leave the Fermi level within 0.5 eV of the gap. At 600 and 900 K it is still rising at one of those limits."]}, "run_times": {"this_property": ["r²SCAN+SOC single point with band energies, 2 runs (14 atoms, 48 k-points): 20 s (bands at 52 k-points) and 33 s (bands at 145 k-points) on 16 vCPUs (AMD EPYC).", "r²SCAN+SOC single point with band energies, 2 runs (14 atoms, 48 k-points): 87 s (bands at 165 k-points) and 7.8 min (bands at 166 k-points) on 16 vCPUs (Intel Xeon).", "BoltzTraP2, band interpolation and Boltzmann transport, 3 runs (14 atoms, 14 bands): from 50 s (486 irreducible k-points) to 60 s (252 irreducible k-points) on 4 vCPUs (AMD EPYC), summing to 2.7 min.", "BoltzTraP2, band interpolation and search for valleys (14 atoms, 14 bands, 161 irreducible k-points): 3 s on 4 vCPUs (AMD EPYC).", "Together these used 2.9 vCPU-hours."]}}